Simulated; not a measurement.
{"formula": "NdBi2O4Cl", "space_group": "P4/mmm", "property": "elastic stiffness", "method": {"name": "r²SCAN, from the stresses under strains of about 1% with the atoms relaxed, at 0 K", "program": "our DFT code", "known_error": "In our tests of r²SCAN on semiconductors and insulators without moments, the bulk modulus was typically 6% from the measured one (167 crystals), and the shear modulus 4%, mostly too high (57)."}, "notes": ["The constants are the independent ones, in Voigt's notation, with x along a and y in the plane of a and b.", "The first three moduli are a polycrystal's, as Hill's means of Reuss's and Voigt's bounds, and they give the sound speeds and the Debye temperature. The hydrostatic bulk modulus is a single crystal's, in the limit of zero pressure. The minimum conductivity is Cahill's estimate of what vibrations alone would carry in the same solid fully disordered, at high temperature, and isn't the crystal's.", "An elastically stable crystal can still have unstable vibrations.", "With 4f held in the core, any softening from those electrons' order or their response to a strain is left out. In our tests on 19 such crystals of trivalent lanthanides, eight of them elements, the bulk modulus was typically 4% from the measured one.", "The values leave out spin–orbit coupling.", "The remaining notes are on the crystal's structure and ground state.", "Nd is calculated as trivalent, with its 4f electrons held in the core, so their moment and levels are left out. Its PAW file is pslibrary's, regenerated with an added f projector that was set by agreement with VASP.", "The gap in r²SCAN is typically 20 to 30% too narrow, by our tests.", "With spin–orbit coupling a gap in r²SCAN is usually too narrow, so it needn't be nearer the real one than the gap without.", "The ground state's values with spin–orbit coupling are our DFT code's without it, plus the changes that VASP finds in r²SCAN, since our DFT code can't add it with our PAW files that hold 4f electrons in the core."], "caution": "Some of these results are doubtful; see the notes after them.", "structure": {"cell": {"a": 3.925, "c": 9.087}, "sites": [["Nd", "1a", 0, 0, 0], ["Bi", "2h", 0.5, 0.5, 0.281], ["O", "4i", 0, 0.5, 0.1621], ["Cl", "1b", 0, 0, 0.5]], "relaxed_in": "r²SCAN", "starting_structure": "a measured one from the Crystallography Open Database"}, "values": {"bulk_modulus_GPa": 73.0, "shear_modulus_GPa": 34.7, "young_modulus_GPa": 89.9, "poisson_ratio": 0.29, "elastically_stable": true, "elastic_constants_GPa": {"C11": 170, "C12": 84.7, "C13": 30.6, "C33": 86.9, "C44": 16.8, "C66": 79.9}, "density_g_per_cm3": 7.85, "hydrostatic_bulk_modulus_GPa": 66.2, "bulk_modulus_bounds_GPa": [66.2, 79.8], "shear_modulus_bounds_GPa": [28.0, 41.4], "universal_anisotropy_index": 2.6, "bulk_over_shear_modulus": 2.1, "young_moduli_along_x_y_z_GPa": [125, 125, 79.5], "linear_compressibilities_along_x_y_z_per_TPa": [2.78, 2.78, 9.55], "longitudinal_sound_speed_km_per_s": 3.9, "transverse_sound_speed_km_per_s": 2.1, "mean_sound_speed_km_per_s": 2.35, "debye_temperature_K": 269, "minimum_lattice_thermal_conductivity_W_per_m_K": 0.67}, "ground_state": {"method": "r²SCAN", "program": "our DFT code", "energy_above_hull_meV_per_atom": 0, "magnetic_order_without_4f_moments": "none"}, "notes_on_the_results": {"notes": ["The crystal is so anisotropic that its polycrystal's shear modulus, and what follows from that, is only a rough guide.", "The remaining notes are on the crystal's structure and ground state.", "The ground state's band edges weren't searched for again with spin–orbit coupling, so its gap with that may be too wide."]}, "run_times": {"this_property": ["Our DFT code, r²SCAN relaxation in a fixed cell for the elastic constants (8 atoms, 128 k-points, 5 steps): 13 s on 16 vCPUs (AMD EPYC).", "Our DFT code, r²SCAN relaxation in a fixed cell for the elastic constants, 4 runs (8 atoms, 128 k-points): from 12 s (1 step) to 30 s (5 steps) on 4 vCPUs (AMD EPYC), summing to 88 s.", "Together these used 9.3 vCPU-minutes."]}}